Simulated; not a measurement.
{"formula": "PuVF6", "space_group": "C2/m", "property": "Bader charges", "method": {"name": "r²SCAN+U (U = 1 eV on Pu and 1 eV on V), with Bader's analysis of the density", "program": "our DFT code", "known_error": "In our tests on over 100 crystals, our DFT code's and VASP's mean charges of an element differed by 0.01 e in the median, and by about 0.3 e at most, in perchlorates, where our DFT code's match a calculation with all the electrons."}, "notes": ["A Bader charge is not an oxidation state: in a salt it's usually smaller, and in an alloy it also counts how the atoms share the space.", "Our own script averages the atoms' charges, and gives any maximum of the density on a bond between two like atoms of a non-metal or metalloid to those atoms.", "The values leave out spin–orbit coupling.", "The remaining notes are on the crystal's structure and ground state.", "In our tests on five chlorides and bromides, the gap in r²SCAN with a U was up to 1.5 eV too narrow. We have tested no fluoride, whose gap may be several eV too narrow.", "With spin–orbit coupling a gap in r²SCAN+U is usually too narrow, so it needn't be nearer the real one than the gap without.", "r²SCAN+U can choose the wrong magnetic order, or give one to a crystal that really has none.", "With a U, an order of the d orbitals can distort a crystal far more than it really does."], "caution": "The crystal's structure or ground state is in some doubt; see the notes after the results.", "values": {"mean_charges_e": {"Pu": 2.39, "V": 2.15, "F": -0.76}, "mean_basin_volumes_Å3": {"Pu": 19.6, "V": 7.8, "F": 16.8}}, "structure": {"cell": {"a": 10.012, "b": 6.002, "c": 5.741, "beta": 124.77}, "sites": [["Pu", "2a", 0, 0, 0], ["V", "2d", 0, 0.5, 0.5], ["F", "4i", 0.2742, 0, 0.3704], ["F", "8j", 0.0476, 0.27, 0.7764]], "relaxed_in": "r²SCAN+U (U = 1 eV on Pu and 1 eV on V)", "starting_structure": "a calculated one from the Alexandria database"}, "ground_state": {"method": "r²SCAN+U", "program": "our DFT code", "energy_above_hull_meV_per_atom": 94, "magnetic_order": "ferromagnetic"}, "notes_on_the_results": {"notes": ["The basins leave out 9% of the cell, where the density is under 0.001 electrons per bohr³.", "The remaining notes are on the crystal's structure and ground state.", "The crystal's relaxation moved far from the starting structure.", "The crystal's relaxation began in space group Fm-3m with 8 atoms in the primitive cell, and didn't keep that symmetry.", "The ground state's moments on plutonium are the spins alone, without the orbital moments that spin–orbit coupling brings. The real moments on plutonium, and their order, may be quite different, or they may vanish."]}, "run_times": {"this_property": ["Our DFT code, r²SCAN+U single point with Bader charges (8 atoms, 384 k-points, spin-polarised): 34 s on 16 vCPUs (Intel Xeon)."]}}